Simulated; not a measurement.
{"formula": "ScRh2Zn", "space_group": "P4/mmm", "property": "Bader charges", "method": {"name": "r²SCAN, with Bader's analysis of the density", "program": "our DFT code", "known_error": "In our tests on over 100 crystals, our DFT code's and VASP's mean charges of an element differed by 0.01 e in the median, and by about 0.3 e at most, in perchlorates, where our DFT code's match a calculation with all the electrons."}, "notes": ["A Bader charge is not an oxidation state: in a salt it's usually smaller, and in an alloy it also counts how the atoms share the space.", "Our own script averages the atoms' charges, and gives any maximum of the density on a bond between two like atoms of a non-metal or metalloid to those atoms.", "Electrons between the atoms, as in an electride, count as an atom's unless the density has a maximum there."], "structure": {"cell": {"a": 4.276, "c": 3.215}, "sites": [["Sc", "1a", 0, 0, 0], ["Rh", "2e", 0, 0.5, 0.5], ["Zn", "1c", 0.5, 0.5, 0]], "relaxed_in": "r²SCAN", "starting_structure": "a calculated one from the Open Quantum Materials Database"}, "values": {"mean_charges_e": {"Sc": 1.57, "Rh": -0.92, "Zn": 0.27}, "mean_basin_volumes_Å3": {"Sc": 9.4, "Rh": 18.7, "Zn": 12.0}}, "ground_state": {"method": "r²SCAN", "program": "our DFT code", "energy_above_hull_meV_per_atom": 0, "magnetic_order": "none"}, "run_times": {"this_property": ["Our DFT code, r²SCAN single point with Bader charges (4 atoms, 3,388 k-points): 23 s on 4 vCPUs (AMD EPYC)."]}}